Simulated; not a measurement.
{"formula": "MgNiP", "space_group": "Pnma", "property": "plasma frequency and Fermi velocity", "method": {"name": "r²SCAN", "program": "The DFT code and BoltzTraP2 26.3.1", "known_error": "In our tests on 28 metals, its plasma frequencies missed the measured ones by 13% in the median and were mostly too high, most of all in the magnets Fe and FeSn, at 1.7 and 2.6 times the measured."}, "notes": ["BoltzTraP2 interpolated the bands from 549 irreducible k-points. The sums over the Fermi surface are at 300 K, without spin–orbit coupling. The plasma frequency is Drude's, unscreened. All electrons are taken to have one mean free path λ, which isn't calculated. Correlations that make electrons heavier are left out."], "structure": {"cell": {"a": 6.248, "b": 3.812, "c": 6.766}, "sites": [["Mg", "4c", 0.0096, 0.25, 0.1854], ["Ni", "4c", 0.1549, 0.25, 0.5662], ["P", "4c", 0.2849, 0.25, 0.8878]], "relaxed_in": "r²SCAN", "starting_structure": "a calculated one from the Open Quantum Materials Database"}, "values": {"plasma_frequency_eV": 3.89, "rms_fermi_velocity_1e5_m_per_s": 4.28, "resistivity_times_mean_free_path_1e-16_ohm_m2": 14.6, "lowest_plasma_frequency_eV": 2.39, "highest_plasma_frequency_eV": 5.33, "resistivity_times_mean_free_path_along_best_axis_1e-16_ohm_m2": 7.58, "resistivity_times_mean_free_path_along_worst_axis_1e-16_ohm_m2": 37.8}, "ground_state": {"method": "r²SCAN", "program": "dft", "energy_above_hull_meV_per_atom": 23, "magnetic_order": "none"}, "notes_on_the_results": {"notes": ["The plasma frequency is 5.33 eV along b, 3.34 along c and 2.39 along a, with a root mean square of 3.89. On their own k-mesh, these sums have 0.42 states per eV and atom at the Fermi level.", "The resistivity times λ is 7.58 × 10⁻¹⁶ Ω m² along b, 21.1 along c and 37.8 along a, with a harmonic mean of 14.6."]}, "run_times": {"this_property": ["r²SCAN single point with band energies, 5 runs (12 atoms, 280 k-points): from 9 s (bands at 320 k-points) to 13 s (bands at 549 k-points) on 16 vCPUs (AMD EPYC), summing to 54 s.", "BoltzTraP2, band interpolation and Boltzmann transport, 3 runs (12 atoms, 6 bands): from 3 s (90 irreducible k-points) to 3 s (549 irreducible k-points) on 4 vCPUs (AMD EPYC), summing to 9 s.", "Together these used 15 vCPU-minutes."]}}